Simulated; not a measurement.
{"formula": "Rb7SmFe6O2(PO4)8", "space_group": "P-1", "property": "band gap", "method": {"name": "HSE06, without phonons or spin–orbit coupling", "program": "our DFT code", "known_error": "In our tests on 44 magnetic insulators of 3d metals, HSE06 missed the measured gap, mostly an edge of absorption, by 0.7 eV on average, and was usually too wide."}, "notes": ["Whether the gap is direct is judged in the zone of the magnetic cell, which is twice as large as the crystal's primitive cell and folds its bands.", "Real 4f levels can lie within the gap, and absorb light below it.", "Excitations within a partly filled d shell can absorb light far below this gap.", "The remaining notes are on the crystal's structure and ground state.", "Sm is calculated as trivalent, with its 4f electrons held in the core, so their moment and levels are left out. Its PAW file is pslibrary's, regenerated with an added f projector that was set by agreement with VASP.", "Sm's empty 4f level may really lie below the conduction band, and narrow the gap.", "r²SCAN+U can choose the wrong magnetic order, or give one to a crystal that really has none."], "values": {"band_gap_eV": 3.7, "gap_type": "direct", "least_direct_gap_eV": 3.7, "sizes_of_the_largest_moments_within_atomic_spheres_μB": {"Fe": 4.03, "O": 0.1}}, "structure": {"cell": {"a": 9.33, "b": 9.92, "c": 10.042, "alpha": 92.06, "beta": 93.95, "gamma": 116.07}, "sites": [["Rb", "1a", 0, 0, 0], ["Rb", "2i", 0.1253, 0.9751, 0.3745], ["Rb", "2i", 0.1819, 0.4398, 0.9082], ["Rb", "2i", 0.4263, 0.7915, 0.6588], ["Sm", "1g", 0, 0.5, 0.5], ["Fe", "2i", 0.335, 0.0931, 0.7554], ["Fe", "2i", 0.3419, 0.4223, 0.2772], ["Fe", "2i", 0.3455, 0.894, 0.0338], ["P", "2i", 0.0586, 0.7568, 0.7843], ["P", "2i", 0.2899, 0.3305, 0.5701], ["P", "2i", 0.3053, 0.7346, 0.3072], ["P", "2i", 0.4111, 0.2327, 0.0386], ["O", "2i", 0.0793, 0.6282, 0.7128], ["O", "2i", 0.1169, 0.2713, 0.2161], ["O", "2i", 0.1266, 0.7825, 0.9326], ["O", "2i", 0.1462, 0.9028, 0.7106], ["O", "2i", 0.1647, 0.3913, 0.5556], ["O", "2i", 0.2079, 0.714, 0.428], ["O", "2i", 0.216, 0.1749, 0.6282], ["O", "2i", 0.2432, 0.8063, 0.1991], ["O", "2i", 0.2845, 0.5809, 0.2491], ["O", "2i", 0.318, 0.2195, 0.9004], ["O", "2i", 0.3217, 0.0865, 0.1082], ["O", "2i", 0.3367, 0.3048, 0.429], ["O", "2i", 0.4128, 0.7331, 0.9726], ["O", "2i", 0.4131, 0.368, 0.1195], ["O", "2i", 0.4342, 0.441, 0.6615], ["O", "2i", 0.4317, 0.0069, 0.8766], ["O", "2i", 0.484, 0.8388, 0.3551]], "relaxed_in": "r²SCAN+U (U = 2.5 eV on Fe)", "starting_structure": "a calculated one from the Materials Project"}, "ground_state": {"method": "r²SCAN+U", "program": "our DFT code", "energy_above_hull_meV_per_atom": 0, "band_gap_eV": 2.58, "magnetic_order_without_4f_moments": "antiferromagnetic"}, "notes_on_the_results": {"notes": ["HSE06's result is from a start with a U on the d or f orbitals (but none in the result).", "From the usual start a spin shrank or turned over, and the run ended 31 meV per atom higher, with no atom moved."]}, "run_times": {"this_property": ["Our DFT code, HSE06 single point with band energies, 2 runs (112 atoms, 4 k-points, bands at 1 k-point, spin-polarised): 67 min to 3.5 h each on 32 vCPUs (AMD EPYC).", "Our DFT code, PBEsol+U single point (112 atoms, 4 k-points, spin-polarised): 1.7 min on 16 vCPUs (AMD EPYC).", "Our DFT code, HSE06 single point (112 atoms, 4 k-points, spin-polarised): 34 min on 32 vCPUs (AMD EPYC).", "Together these used 168 vCPU-hours."]}}